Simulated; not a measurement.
{"formula": "Y2Fe14B", "space_group": "P4_2/mnm", "property": "sound speeds, the Debye temperature, and rough estimates of the thermal conductivity", "method": {"name": "Christoffel's equation for sound, starting from the crystal as relaxed in PBEsol", "program": "dft", "run_in": "PBEsol", "by_quantity": ["Debye temperature, longitudinal speed of sound, transverse speed of sound: PBEsol, from the elastic constants"], "in_general": "The elastic constants, from strained cells in the ground state's own method, give the speeds and the Debye temperature. Cahill's model gives the conductivity of a glass, and Slack's formula a rough one for the crystal, with no scattering calculated and the anharmonicity guessed from Poisson's ratio. In our test on 51 measured crystals, with r²SCAN's elastic constants, Slack's was typically off by a factor of 2.6, either way. The ground state's own program gives the stresses. Our own scripts fit the elastic constants to them, and apply the published formulas."}, "caution": "Some of these results are doubtful; see the notes after them.", "values": {"longitudinal_sound_speed_of_a_polycrystal_in_km/s": 5.18, "shear_sound_speed_of_a_polycrystal_in_km/s": 3.12, "Debye_mean_of_the_sound_speeds_in_km/s": 3.45, "highest_sound_speed_in_any_direction_in_km/s": 5.35, "lowest_sound_speed_in_any_direction_in_km/s": 3.02, "acoustic_impedance_of_a_polycrystal_in_MRayl": 39.6, "Debye_temperature_from_the_elastic_constants_in_K": 444, "least_lattice_thermal_conductivity_at_300_K_by_Cahill's_model_in_W/(m_K)": 1.05, "lattice_thermal_conductivity_at_300_K_by_Slack's_formula_in_W/(m_K)": null}, "structure": {"cell": {"a": 8.488, "c": 11.704}, "sites": [["Y", "4f", 0.1439, 0.1439, 0], ["Y", "4g", 0.2691, 0.7309, 0], ["Fe", "4c", 0, 0.5, 0], ["Fe", "4e", 0, 0, 0.3849], ["Fe", "8j", 0.1833, 0.1833, 0.2541], ["Fe", "8j", 0.4024, 0.4024, 0.2966], ["Fe", "16k", 0.0372, 0.6424, 0.1742], ["Fe", "16k", 0.0659, 0.7219, 0.373], ["B", "4f", 0.3749, 0.3749, 0]], "relaxed_in": "PBEsol", "starting_structure": "a measured one from the Crystallography Open Database"}, "notes_on_the_results": {"notes": ["Sound, from the elastic constants by the DFT code's PBEsol: in a polycrystal 5.18 km/s lengthwise and 3.12 in shear, from a bulk modulus of 106 GPa, a shear modulus of 74.5 GPa and a density of 7.64 g/cm³. Its acoustic impedance is 39.6 MRayl.", "The three waves' speeds in km/s are 5.24, 3.06 and 3.02 along a; 5.35, 3.06 and 3.06 along c. Over all directions they range from 3.02 to 5.35.", "Debye temperature: 444 K, from a mean speed of 3.45 km/s, which is over the single crystal's directions and weights the slowest waves most.", "Cahill's model gives 1.05 W/(m K) at 300 K for the conductivity that its lattice would have as a glass, which is roughly the least that it could have.", "In PBEsol it is a metal, whose electrons carry and scatter heat, so Slack's estimate is left out.", "The constants are rough, as the moments change abruptly under strain."], "on_the_method": {"caveats": ["The constants are rough, as the moments change abruptly under strain."]}}, "run_times": {"this_calculation": ["PBEsol relaxation in a fixed cell for the elastic constants, 4 runs (68 atoms, 144 k-points, spin-polarised): from 35 min (6 steps) to 2.2 h (7 steps) on 32 vCPUs, summing to 5.5 h.", "PBEsol relaxation in a fixed cell for the elastic constants (68 atoms, 144 k-points, spin-polarised, 5 steps): 40 min on 16 vCPUs (AMD EPYC).", "Together these used 185 vCPU-hours."]}}